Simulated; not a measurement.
{"formula": "Mg2ZnAl3", "space_group": "Cm", "property": "relaxed structure and formation energy", "method": {"name": "r²SCAN", "program": "dft", "known_error": "On alloys and other crystals with few anions or none in our tests, it missed measured formation enthalpies by 0.05 eV per atom and volumes by 1.5% on average. Its competing phases and elements may have used any of our builds. Put on one zero, their energies agreed within 0.13 meV per atom in nine of ten, but about one magnetic run in fifty ended in another state."}, "notes": ["The hull is built from a list of measured and predicted phases of these elements, in the same method. Most of those were relaxed by a learned potential and then loosely by DFT, which in a few left the potential's cell as it was.", "The states at the Fermi level are averaged over about 0.1 eV.", "A label such as Mg1 counts that element's sites, in the structure's order.", "The formation energy is relative to hcp Mg, hcp Zn and fcc Al."], "caution": "Some of these results are doubtful; see the notes after them.", "values": {"formation_energy_eV_per_atom": -0.005, "energy_above_hull_meV_per_atom": 46, "cohesive_energy_eV_per_atom": 2.62, "band_gap_eV": 0.0, "states_at_fermi_level_per_eV_per_atom": 0.22, "unenhanced_sommerfeld_coefficient_mJ_per_K2_per_mol_of_atoms": 0.52, "density_g_per_cm3": 2.87, "volume_Å3_per_atom": 18.82, "magnetic_order": "none", "dimensions_of_bonding": 3, "is_polar": true, "nearest_neighbours_Å": {"Zn–Al": 2.49, "Mg–Zn": 2.71, "Mg–Al": 2.75}, "neighbours": {"Mg1": "9 Al (3 at 2.75 to 2.84 and 6 at 3.20 to 3.36 Å), 2 Zn at 2.90 Å and 3 Mg (1 at 3.31 and 2 at 3.42 Å)", "Mg2": "3 Zn (1 at 2.71 and 2 at 2.86 Å), 7 Al at 3.01 to 3.21 Å and 3 Mg (1 at 3.31 and 2 at 3.42 Å)", "Zn": "4 Al (1 at 2.49, 2 at 2.58 and 1 at 2.59 Å) and 5 Mg (1 at 2.71, 2 at 2.86 and 2 at 2.90 Å)", "Al1": "1 Zn at 2.59 Å, 5 Al (2 at 2.64, 1 at 2.77 and 2 at 3.00 Å) and 5 Mg (2 at 3.12, 1 at 3.20 and 2 at 3.34 Å)", "Al2": "1 Zn at 2.49 Å, 3 Al (2 at 2.64 and 1 at 2.67 Å) and 5 Mg (1 at 2.75, 2 at 2.84 and 2 at 3.01 Å)", "Al3": "2 Zn at 2.58 Å, 4 Al (1 at 2.67, 1 at 2.77 and 2 at 3.00 Å) and 6 Mg at 3.10 to 3.36 Å"}, "lowest_mixture_of_other_formulas": [{"formula": "MgAl2", "space_group": "P6_3/mmc", "share_of_atoms": 0.75, "formation_energy_eV_per_atom": -0.012, "structure_is_from": "the Materials Project"}, {"formula": "MgZn2", "space_group": "P6_3/mmc", "share_of_atoms": 0.25, "formation_energy_eV_per_atom": -0.165, "structure_is_from": "the Materials Project"}], "energy_above_that_mixture_meV_per_atom": 46}, "structure": {"cell": {"a": 9.428, "b": 4.072, "c": 7.148, "beta": 124.62}, "sites": [["Mg", "2a", 0, 0, 0], ["Mg", "2a", 0.1497, 0, 0.6793], ["Zn", "2a", 0.433, 0, 0.6697], ["Al", "2a", 0.4124, 0, 0.2929], ["Al", "2a", 0.7244, 0, 0.0343], ["Al", "2a", 0.7526, 0, 0.4284]], "relaxed_in": "r²SCAN", "before_relaxation": {"source": "a guess, made by putting other elements into a known structure and scaling its cell", "space_group": "Cm", "cell": {"a": 10.179, "b": 4.311, "c": 7.183, "beta": 134.27}, "sites": [["Mg", "2a", 0, 0, 0], ["Mg", "2a", 0.1051, 0, 0.6084], ["Zn", "2a", 0.3874, 0, 0.5718], ["Al", "2a", 0.3922, 0, 0.2109], ["Al", "2a", 0.7129, 0, 0.0292], ["Al", "2a", 0.7161, 0, 0.3984]]}}, "notes_on_the_results": {"notes": ["DFT reaches this structure both by itself and after a learned potential has taken the relaxation's first steps. No distortion of lower symmetry was looked for, except any that an order of spins or orbitals brings, so the crystal may be unstable against one.", "The crystal's relaxation moved far from the starting structure.", "Another structure of this formula, one from Alexandria in space group R-3m, lies 22 meV per atom below the crystal. That structure has a formation energy of −0.027 eV per atom and 17.9 Å³ per atom, and is listed with 6 atoms in its primitive cell. On its own mesh of k-points, that structure's gap is zero in r²SCAN.", "No moments survive from a start with parallel spins."]}, "run_times": {"relaxation_and_ground_state": ["The learned potential PET-MAD, first guess at the structure, which DFT may not use (6 atoms): 12 s on 4 vCPUs (Intel Xeon).", "r²SCAN single point, 5 runs (6 atoms): from 9 s (288 k-points, light settings) to 15 s (288 k-points, spin-polarised, light settings) on 4 vCPUs (AMD EPYC), summing to 60 s.", "r²SCAN relaxation, 2 runs (6 atoms, 6 steps): 9 s (384 k-points) and 16 s (864 k-points) on 16 vCPUs (Intel Xeon).", "r²SCAN relaxation, 2 runs (6 atoms): 9 s (160 k-points, 5 steps) and 19 s (144 k-points, 10 steps) on 4 vCPUs (AMD EPYC).", "r²SCAN single point with band energies (6 atoms, 420 k-points, bands at 505 k-points): 7 s on 16 vCPUs (AMD EPYC).", "Together these used 15 vCPU-minutes."]}}